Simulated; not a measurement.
{"formula": "WTe3O12", "space_group": "P2", "property": "large polarons", "method": {"name": "r²SCAN, by Fröhlich's model and Feynman's solution of it, from the band masses, the Born charges and the vibrations at Γ", "program": "dft", "known_error": "In our tests on six simple semiconductors and halides, the electrons' coupling lay within 20% of the value that follows from measurements in five (listed by Devreese, arXiv:cond-mat/0004497) and was half of it in CuCl (whose measured phonon we took from memory), and holes, edges of d or f bands and compounds of Pb, Bi or Po weren't tested."}, "notes": ["Spin–orbit coupling is left out. Where an edge is made of the levels of W or Te, other than s levels, it can change that carrier's mass severalfold, and the other values change with the mass.", "Masses are in electron masses, at the polar phonons' energy from each band edge, and α is the Fröhlich coupling. The model leaves out short-range forces, which can trap a carrier whatever its α.", "Here k is in the reciprocal vectors of the cell that is given.", "The remaining notes are on the crystal's structure and ground state.", "The gap in r²SCAN is typically 20 to 30% too narrow, by our tests."], "caution": "Some of these results are doubtful; see the notes after them.", "structure": {"cell": {"a": 4.89, "b": 8.403, "c": 5.17, "beta": 92.93}, "sites": [["W", "1a", 0, 0, 0], ["Te", "1b", 0, 0.1882, 0.5], ["Te", "1c", 0.5, 0.6809, 0], ["Te", "1d", 0.5, 0.4995, 0.5], ["O", "2e", 0.2027, 0.1638, 0.1957], ["O", "2e", 0.2094, 0.0283, 0.696], ["O", "2e", 0.2535, 0.3472, 0.6345], ["O", "2e", 0.2573, 0.8445, 0.1041], ["O", "2e", 0.285, 0.5204, 0.177], ["O", "2e", 0.2918, 0.6657, 0.675]], "relaxed_in": "r²SCAN", "starting_structure": "a calculated one from the Alexandria database"}, "values": {"electron_frohlich_coupling": 1.63, "electron_polaron_binding_meV": 124, "electron_polaron_mass_m_e": 0.81, "hole_frohlich_coupling": null, "hole_polaron_binding_meV": null, "hole_polaron_mass_m_e": null, "mean_longitudinal_polar_phonon_meV": 74}, "ground_state": {"method": "r²SCAN", "program": "dft", "energy_above_hull_meV_per_atom": 73, "magnetic_order": "none"}, "notes_on_the_results": {"notes": ["ε∞ is 4.06 and ε₀ is 10.4, and 1/ε∞ − 1/ε₀, as a mean over directions, is 0.150. The longitudinal polar modes that screen most lie between 40 and 103 meV.", "Electrons, at Γ: the conductivity mass is 0.60, and α uses ⟨√m⟩² = 0.60. Summed over the polar modes, α is 1.63, and with a mean phonon of 74 meV the length √(ħ/2mω) is 9.2 Å. The polaron is bound by 124 meV, and its mass is 0.81.", "Holes, at the zone-boundary point k = (0, 0, 0.5): the conductivity mass is 6.1, and α uses ⟨√m⟩² = 7.7. Summed over the polar modes, α is 5.76, and with a mean phonon of 75 meV the length √(ħ/2mω) is 2.6 Å. The polaron is bound by 480 meV, and its mass is 120. With the band's anisotropy, the coupling is taken to add to the polaron's mass as α = 7.36 would in a round band. By direction and band, the masses run from about 2.9 to 30 or more, so one mass stands for them only roughly. The polaron's binding and mass are unsure, since so strongly coupled a carrier may well trap itself and hop, which a large polaron's model doesn't describe. None of these numbers for the holes counts as a value, since in r²SCAN another valley at Γ, or a flat stretch of the band, lies within 0.05 eV of their edge, and the model leaves that out.", "The remaining notes are on the crystal's structure and ground state.", "Another structure of this formula, one from the Materials Project in space group P-1, lies 62 meV per atom below the crystal."]}, "run_times": {"this_property": ["r²SCAN DFPT Γ-point phonons, permittivity and Born charges with their ground state (16 atoms, 72 k-points, further k-points of its own for the field's response): 92 s on 16 vCPUs (Intel Xeon).", "r²SCAN single point with band energies, 2 runs (16 atoms, 48 k-points, bands at 105 k-points): 17 to 18 s each on 16 vCPUs (Intel Xeon).", "r²SCAN single point with band energies, 3 runs (16 atoms, 48 k-points): from 16 s (bands at 6 k-points) to 18 s (bands at 5 k-points) on 4 vCPUs (Intel Xeon), summing to 50 s.", "Together these used 37 vCPU-minutes."]}}